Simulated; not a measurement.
{"formula": "NbNi12Sn3", "space_group": "P4/mmm", "property": "electric field gradients and quadrupole couplings", "method": {"name": "r²SCAN", "program": "our DFT code", "known_error": "In our tests on 74 crystals, 83 quadrupole couplings of various elements lay typically 10% from the measured ones, and within 25% four times in five, though small ones can be far off."}, "notes": ["The gradients are for atoms at rest. Vzz is the tensor's principal value of largest size. A coupling is the size of eQVzz/h, for the isotope's tabulated quadrupole moment Q (Stone, IAEA, INDC(NDS)-0833, 2021). A site's number counts its element's sites in the structure's order.", "Spin–orbit coupling is left out, which can move the gradients at and beside Sn. In our tests it moved some heavy elements' by next to nothing, and Bi's in Bi₂Se₃ by over half."], "caution": "Some of these results are doubtful; see the notes after them.", "structure": {"cell": {"a": 3.681, "c": 14.659}, "sites": [["Nb", "1a", 0, 0, 0], ["Ni", "1c", 0.5, 0.5, 0], ["Ni", "1d", 0.5, 0.5, 0.5], ["Ni", "2h", 0.5, 0.5, 0.2466], ["Ni", "4i", 0, 0.5, 0.1197], ["Ni", "4i", 0, 0.5, 0.3738], ["Sn", "1b", 0, 0, 0.5], ["Sn", "2g", 0, 0, 0.2495]], "relaxed_in": "r²SCAN", "starting_structure": "a calculated one, made by putting other elements into a structure from the Materials Project or the Crystallography Open Database and relaxing it with the learned potential PET-OMat"}, "values": {"sites": {"Nb": {"Vzz_1e21_V_per_m2": 2.78, "asymmetry": 0.0, "Vzz_axis": "along c", "isotope": "93Nb", "quadrupole_coupling_size_MHz": 21.5, "highest_NQR_line_MHz": 3.58}, "Ni1": {"Vzz_1e21_V_per_m2": -4.2, "asymmetry": 0.0, "isotope": "61Ni", "quadrupole_coupling_size_MHz": 16.5, "highest_NQR_line_MHz": 8.23}, "Ni2": {"Vzz_1e21_V_per_m2": -4.18, "asymmetry": 0.0, "isotope": "61Ni", "quadrupole_coupling_size_MHz": 16.4, "highest_NQR_line_MHz": 8.18}, "Ni3": {"Vzz_1e21_V_per_m2": -3.56, "asymmetry": 0.0, "isotope": "61Ni", "quadrupole_coupling_size_MHz": 13.9, "highest_NQR_line_MHz": 6.97}, "Ni4": {"Vzz_1e21_V_per_m2": -3.93, "asymmetry": 0.41, "isotope": "61Ni", "quadrupole_coupling_size_MHz": 15.4, "highest_NQR_line_MHz": 7.92}, "Ni5": {"Vzz_1e21_V_per_m2": -4.03, "asymmetry": 0.08, "isotope": "61Ni", "quadrupole_coupling_size_MHz": 15.8, "highest_NQR_line_MHz": 7.9}, "Sn1": {"Vzz_1e21_V_per_m2": 0.05, "asymmetry": 0.0}, "Sn2": {"Vzz_1e21_V_per_m2": 1.38, "asymmetry": 0.0}}}, "ground_state": {"method": "r²SCAN", "program": "our DFT code", "energy_above_hull_meV_per_atom": 0, "magnetic_order": "none"}, "notes_on_the_results": {"notes": ["By Löwdin's projections, Nb's d orbitals hold 4.41 electrons, and dxy + dx²−y² − (dxz + dyz)/2 − dz² is +0.07, with z along the axis of Vzz. These counts move charge from anions to cations, so they compare only between sites with like neighbours, and to about 0.03 electron. A positive imbalance makes Vzz more positive, but uneven p orbitals, which aren't counted, often outweigh it.", "The gradient at Ni1, Ni2, Ni3, Ni4 and Ni5 is less sure than the known error says. In our repeats of gradients over 0.3 × 10²¹ V/m² that passed our other checks, our DFT code's and VASP's sizes differed by over a quarter at 17 of 48 sites of Ni and 12 of 44 of Ir, against 4% of all others.", "At Ni1, Ni2, Ni3, Ni4, Ni5, Sn1 and Sn2, a coarser mesh of k-points may change the gradient by up to a quarter, or by 0.04 × 10²¹ V/m² where it is small."]}, "run_times": {"this_property": ["Our DFT code, r²SCAN single point with electric field gradients (16 atoms, 864 k-points): 26 s on 16 vCPUs (Intel Xeon).", "Our DFT code, r²SCAN single point with electric field gradients (16 atoms, 484 k-points): 1.7 min on 4 vCPUs (Intel Xeon).", "Our DFT code, r²SCAN single point (16 atoms, 1,014 k-points): 51 s on 16 vCPUs (Intel Xeon).", "Together these used 27 vCPU-minutes."]}}